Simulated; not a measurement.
{"fragment": "chain-C6", "formula": "C6", "abbreviations": {"chain-C6": "a chain of bare carbon atoms, C6"}, "face": "Al₃Ta(110)", "about": "Part of a survey of atoms and small clusters of C, B, Si and P, some with N or O, which a precursor or co-reactant might leave in the thermal atomic layer deposition of Al3Ta on itself. The slab was cut from the crystal at rev-vdW-DF2's lattice (a = 3.846, c = 8.550 Å), and is 8.1 Å thick, with its lowest 57% of atoms held and Al outermost. In rev-vdW-DF2 it had the lowest surface energy of 23 endings of 9 low-index faces that aren't polar, each in its smallest cell, at chemical potentials midway between those of the film's equilibria with its two neighbouring solids. In rev-vdW-DF2's tests of this slab with Cl, CO and an adatom, a finer k-mesh than the energies' moved an energy of adsorption by up to 0.01 eV (0.7%), a wider cell (where the site was the same) by 0.01 eV (0.6%), and more held layers by 0.04 eV (2.3%), where the percentages are of those energies' mean size.", "method": "Plane-wave PAW DFT. rev-vdW-DF2 made the structures and vibrations, from starts that learned potentials proposed, and r²SCAN+rVV10, optB88-vdW and RPBE are single points on those structures. optB88-vdW is close kin to rev-vdW-DF2, so their agreement shows little, and RPBE has no dispersion, so it binds large fragments too weakly. A star marks what is adsorbed. Each fragment is alone in its cell on a clean face, where a film that grows is crowded and rough. Energies are electronic, with no zero-point energy unless they say so. The slab is Al66Ta18, with its lowest 48 atoms held, in a cell of 1.40 nm² by 25 Å, with a dipole correction. Its k-mesh is 2×2 shifted for structures and 3×3 for energies, which are extrapolated from a Gaussian smearing of 0.2 eV. Each energy had a search for lower electronic states. rev-vdW-DF2's also tested for a magnet, and the other methods have spin only where it found one. Free molecules and solids were relaxed in rev-vdW-DF2 too, in cells and meshes of their own, and each method has one cutoff for them and the slab. Atoms count as bonded within 1.22 times the sum of their covalent radii plus 0.1 Å, and hollows of different stacking aren't told apart. Wavenumbers are with the slab held still, so by the reduced mass the stretch of a bond to one of its atoms is too low, by up to about half where that atom is much the lighter.", "search": "The learned potential PET-MAD relaxed 112 starts, which were made by docking it at random sites. It then tried 96 changes to the lowest. Another learned potential relaxed 144 more starts. DFT relaxed 5 of the proposed structures.", "known_errors": ["Against 9 binding energies of H, O and small molecules on Ru, Rh and Ir, derived from measurements, the mean absolute error was 0.33 eV (29% of the mean size) in rev-vdW-DF2, 0.49 (43%) in r²SCAN+rVV10, 0.33 (29%) in optB88-vdW and 0.29 (25%) in RPBE. In rev-vdW-DF2, all of them were too strong. RPBE's error is mostly that of NH₃ and two alkanes, which it binds too weakly or not at all. In rev-vdW-DF2, 7 differences between them of over 0.2 eV (0.61 on average) were 25% off, and 100% had the right sign. So rev-vdW-DF2 missed our pass mark (0.2 eV and 25%, with differences under 50% off and 85% right in sign). Trends between faces are barely tested. No measured case had a halogen, a precursor or a large ligand, or was on Mo or a compound.", "No measured case had B, Si, P, a bare cluster or a C–C scission, and the error in an energy of formation grows with each atom.", "A random 75 early fragments were searched again, about three times as hard and from another seed. In rev-vdW-DF2 that found a state over 0.1 eV lower (3% of a mean formation energy) in 6 of them, by at most 0.8 eV. The larger ones among them had had about 50 to 65 starts on PET-MAD, where later ones have 112."], "first_starts_that_became_something_else_on_PET-MAD": {"cyclo[C(C)CCCC]*": 1}, "formation_energy_eV": {"reaction": "6 CH4(g) → chain-C6* + 12 H2(g)", "rev-vdW-DF2": 11.11, "r²SCAN+rVV10": 12.37, "optB88-vdW": 11.01, "RPBE": 12.84, "range": "1.83 eV, 15% of their mean size (1.36 eV without RPBE)", "signs": "agree"}, "formation_energy_per_atom_eV": {"rev-vdW-DF2": 1.85, "r²SCAN+rVV10": 2.06, "optB88-vdW": 1.83, "RPBE": 2.14}, "in_rev-vdW-DF2": {"bonded": "C to 2 Al and 1 Ta (×2); C to 1 Al and 1 Ta (×2); C to 1 Al (×2)", "bonds_to_the_slab_Å": {"C1–Al(s)": [1.95, 2.08], "C1–Ta(s)": [2.43], "C2–Al(s)": [2.19], "C2–Ta(s)": [2.53], "C3–Al(s)": [2.05], "C4–Al(s)": [2.04], "C5–Al(s)": [2.19], "C5–Ta(s)": [2.53], "C6–Al(s)": [1.95, 2.08], "C6–Ta(s)": [2.43]}, "own_bonds_Å": {"C1–C2": 1.32, "C2–C3": 1.41, "C3–C4": 1.4, "C4–C5": 1.41, "C5–C6": 1.32}, "bader_charge_e": "not given, as its basins were doubtful", "work_function_eV": {"clean": 4.01, "with_it": 4.29}, "d_band_centre_of_the_bonded_atoms_when_clean_eV": 0.47, "largest_move_of_a_slab_atom_Å": 0.25, "poses_and_their_eV_above_it_on_the_structures_mesh": [["C to 2 Al and 1 Ta (×2); C to 1 Al and 1 Ta (×2); C to 1 Al (×2)", 0.0], ["C to 3 Al and 1 Ta; C to 3 Al; C to 1 Al and 1 Ta (×3); C to 2 Al and 1 Ta", 0.02], ["C to 2 Al and 1 Ta (×2); C to 1 Al (×2)", 0.37], ["C to 2 Al and 1 Ta (×2); C to 1 Al (×2); C to 1 Al and 1 Ta", 0.53], ["C to 2 Al and 1 Ta (×2); C to 1 Al (×2)", 0.57]], "structure_Å": "C1 0.00 0.00 0.93; C2 1.11 -0.72 0.98; C3 2.00 -1.78 1.27; C4 3.39 -1.78 1.27; C5 4.28 -0.72 0.98; C6 5.39 0.00 0.93; Ta(s) -0.02 -1.08 -1.25; Al(s) -1.43 1.05 0.11; Al(s) 1.41 1.21 -0.01; Al(s) 1.27 -3.36 0.19; Al(s) 4.12 -3.36 0.20; Ta(s) 5.41 -1.08 -1.25; Al(s) 3.98 1.21 -0.01; Al(s) 6.82 1.04 0.11"}, "run_times": ["a search for a fragment's poses with the learned potential PET-MAD (90 atoms): 560 s on 16 vCPUs (Intel Xeon).", "relaxations with a learned potential, and not DFT (90 atoms): 18 s on one shared H100.", "rev-vdW-DF2 relaxation of a slab, 6 runs (84 to 90 atoms): 35 to 149 s each on 16 vCPUs (AMD EPYC, Intel Xeon).", "rev-vdW-DF2 single point on a slab, with a search for lower electronic states, 4 runs (84 to 90 atoms): 18 to 390 s each on 16 vCPUs (AMD EPYC, Intel Xeon).", "r²SCAN+rVV10 single point on a slab, with a search for lower electronic states, 2 runs (84 to 90 atoms): 126 to 259 s each on 16 vCPUs (AMD EPYC, Intel Xeon).", "optB88-vdW single point on a slab, with a search for lower electronic states, 2 runs (84 to 90 atoms): 29 to 53 s each on 16 vCPUs (AMD EPYC).", "RPBE single point on a slab, with a search for lower electronic states, 2 runs (84 to 90 atoms): 28 to 44 s each on 16 vCPUs (AMD EPYC).", "rev-vdW-DF2 force constants of an adsorbate by finite differences in the DFT code (90 atoms): 586 s on 16 vCPUs (AMD EPYC)."]}